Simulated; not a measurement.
{"formula": "BaLaAl", "space_group": "Cmcm", "property": "electric field gradients and quadrupole couplings", "method": {"name": "r²SCAN", "program": "dft", "known_error": "In our tests on 74 crystals, none a known magnet or with a U, 83 quadrupole couplings lay typically 10% from the measured ones, but small ones can be far off, and in four salts with nearly degenerate d orbitals Fe's Mössbauer splittings were mostly 1.6 to 3 times too large."}, "notes": ["The gradients are those of the magnetic state, whose order, uneven filling of the orbitals or slight distortion can give a site a gradient or an asymmetry that the structure's symmetry forbids."], "caution": "Some of these results are doubtful; see the notes after them.", "values": {"sites": null}, "structure": {"cell": {"a": 4.693, "b": 24.451, "c": 4.396}, "sites": [["Ba", "4c", 0, 0.1785, 0.25], ["La", "4c", 0, 0.4362, 0.25], ["Al", "4c", 0, 0.032, 0.25]], "relaxed_in": "r²SCAN", "starting_structure": "a calculated one from the Alexandria database"}, "ground_state": {"method": "r²SCAN", "program": "dft", "energy_above_hull_meV_per_atom": 76, "magnetic_order": "antiferromagnetic"}, "notes_on_the_results": {"notes": ["The gradients are for atoms at rest. Vzz is the tensor's principal value of largest size, in 10²¹ V/m², and η its asymmetry. C_Q is the size of eQVzz/h, for ²⁷Al, which has spin 5/2 and Q = +146.6 mb (Stone, IAEA, INDC(NDS)-0833, 2021). None is given as a value, since a gradient at Al didn't settle.", "The gradient at Al didn't settle, since its Vzz of about −0.80 changes by 0.29 on a coarser mesh of k-points.", "Vzz at other sites: Ba +8.79 (with η = 0.95, so of unsure sign), La +14.7.", "At another element's site that isn't called unsure, a coarser mesh of k-points may change the gradient by up to a quarter, or by 0.04 × 10²¹ V/m² where it is small.", "The remaining notes are on the crystal's structure and ground state.", "Only some starts reach its moments, and DFT often gives such a metal moments that the real one lacks, so this one's may not be real."]}, "run_times": {"this_property": ["r²SCAN single point with electric field gradients, 2 runs (12 atoms, spin-polarised): 94 s (180 k-points) and 7.2 min (396 k-points) on 16 vCPUs (AMD EPYC)."]}}